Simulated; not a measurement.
{"formula": "KLaTiS4", "space_group": "P2_1/m", "property": "orbital make-up of the electronic states", "method": {"name": "r²SCAN+rVV10, with Löwdin's projections of the states", "program": "our DFT code", "known_error": "In our tests on 61 crystals, our DFT code and VASP agreed within 0.05 eV on a centre and 1 point on a share nine times in ten, but another choice of orbitals often changes a share by 10 to 60% of itself, and typically moves a centre by 0.1 eV, or by 0.3 for an early metal's d and 0.7 for a metal's p."}, "notes": ["Our DFT code projects the states on free atoms' orbitals, made orthogonal by Löwdin's method, and our own script averages over energy, so counts and shares are approximate.", "A shell's centre is the mean energy of the middle 80% of its filled states, over all its element's atoms, and its marks are the means around their 10% and 90% points. Its count includes its share of the bonds, so a formally empty shell has one too.", "Energies are from the valence-band top, and states are counted down to −12 eV, or −17 for K 3p, La 5d, Ti 3d and S 3p. A shell may have gaps between its marks, so its centre is a mean and needn't be a level. Weight in a distant band can pull a mark far out, and the centre too.", "The shares of the highest filled and the lowest empty state are means over any states that are degenerate with them. Those within 0.3 eV can differ, since a flatter band nearby can outweigh that state.", "The rest of the states lies in shells that aren't named, such as most elements' outer s, or in no orbital, as between the atoms. Most metals' empty p shells aren't projected on, so their neighbours' counts and shares take in part of that weight.", "The d shell of La is wide enough to take in part of the neighbours' states, so its weight in the filled states can be too high.", "The f shell of La is empty in the free atom, so its count is mixed in from other states, and its weight in the filled states depends much on the projection.", "r²SCAN puts the empty f levels of La too low, so their share of the lowest empty states can be too high.", "The remaining notes are on the crystal's structure and ground state.", "The gap in r²SCAN+rVV10 is typically 20 to 30% too narrow, by our tests."], "values": {"filled_shells": {"K 3p": {"electrons_per_atom": 6.0, "centre_eV": -12.66, "lower_mark_eV": -12.7, "upper_mark_eV": -12.5}, "La 5d": {"electrons_per_atom": 1.7, "centre_eV": null, "lower_mark_eV": null, "upper_mark_eV": -0.9}, "La 4f": {"electrons_per_atom": 0.2, "centre_eV": -1.24, "lower_mark_eV": -4.6, "upper_mark_eV": -0.3}, "Ti 3d": {"electrons_per_atom": 2.7, "centre_eV": null, "lower_mark_eV": null, "upper_mark_eV": -1.0}, "S 3p": {"electrons_per_atom": 4.7, "centre_eV": -1.63, "lower_mark_eV": -2.8, "upper_mark_eV": -0.5}}, "shares_within_0.3_eV_of_the_valence_band_top_percent": {"S 3p": 89, "La 5d": 3, "Ti 3d": 3, "La 4f": 2, "the rest": 3}, "shares_within_0.3_eV_of_the_conduction_band_bottom_percent": {"Ti 3d": 53, "La 5d": 17, "S 3p": 14, "La 4f": 8, "the rest": 7}, "shares_of_the_highest_filled_state_percent": {"S 3p": 91, "La 4f": 3, "Ti 3d": 2, "La 5d": 2, "the rest": 2}, "shares_of_the_lowest_empty_state_percent": {"Ti 3d": 52, "La 5d": 19, "S 3p": 12, "La 4f": 5, "the rest": 11}}, "structure": {"cell": {"a": 6.846, "b": 6.632, "c": 8.636, "beta": 107.99}, "sites": [["K", "2e", 0.2227, 0.25, 0.4337], ["La", "2e", 0.2706, 0.25, 0.9451], ["Ti", "2e", 0.7177, 0.25, 0.8097], ["S", "2e", 0.9132, 0.25, 0.0706], ["S", "2e", 0.9218, 0.25, 0.6515], ["S", "4f", 0.5055, 0.0077, 0.226]], "relaxed_in": "r²SCAN+rVV10", "starting_structure": "a calculated one from the Alexandria database"}, "ground_state": {"method": "r²SCAN+rVV10", "program": "our DFT code", "energy_above_hull_meV_per_atom": 21, "magnetic_order": "none"}, "notes_on_the_results": {"notes": ["Part of La 5d lies far down, among the s bands, which pull its lower mark down to −11.3 eV, and can pull its centre too, which comes out at −2.96 eV, so neither is given as a value.", "Part of Ti 3d lies far down, among the s bands, which pull its lower mark down to −6.2 eV, and can pull its centre too, which comes out at −1.88 eV, so neither is given as a value.", "The highest energy at which K 3p holds most of the states is −12.57 eV, and the next band begins 0.40 eV above that."]}, "run_times": {"this_property": ["Our DFT code, r²SCAN+rVV10 single point with density of states (14 atoms, 48 k-points, 567-point k-mesh for the density of states): 68 s on 16 vCPUs (Intel Xeon)."]}}